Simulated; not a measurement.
{"formula": "Cr3SnN", "space_group": "P-4m2", "property": "magnetic ground state among collinear orders", "method": {"name": "r²SCAN", "program": "dft", "known_error": "On metals of V to Ni other than oxides and halides in our tests, it told rightly whether a magnet has a net moment or is an antiferromagnet in 82 of 96, made strong magnets' net moments 14% too large on average, and gave moments to 13 of 22 that have no magnetic order. Its competing phases and elements may have used one too. Put on one zero, their energies agreed within 0.13 meV per atom in nine of ten, but about one magnetic run in fifty ended in another state."}, "notes": ["The moments are spins alone, and a site's is that within a sphere whose radius is about 0.4 of its atom's shortest bond.", "A label such as Cr2 counts that element's sites, in the structure's order.", "The values with spin–orbit coupling rest on a further run, with no atom moved and the spins started along c. All the others leave it out.", "r²SCAN can give a metal moments that are too large, or that the real one lacks, and can choose the wrong order.", "r²SCAN's large moments on Cr made several metals' volumes over 5% too large in our tests.", "r²SCAN puts the magnetic metals Cr, Fe and Co too low in energy beside many of their compounds, so this crystal's energy above the hull may be too high."], "caution": "Some of these results are doubtful; see the notes after them.", "structure": {"cell": {"a": 4.145, "c": 4.035}, "sites": [["Cr", "1a", 0, 0, 0], ["Cr", "2g", 0, 0.5, 0.4602], ["Sn", "1b", 0.5, 0.5, 0], ["N", "1d", 0, 0, 0.5]], "relaxed_in": "r²SCAN", "starting_structure": "a calculated one from the Materials Project"}, "values": {"magnetic_order": "antiferromagnetic", "kind_of_order_is_decided_in_this_method": false, "net_moment_μB_per_formula_unit": 0.0, "site_moments_μB": {"Cr2": [2.69, -2.69], "Cr1": [2.59, -2.59]}, "with_spin_orbit": {"sizes_of_spin_moments_μB": {"Cr": 2.65}}, "without_it_on_the_same_k_points": {"sizes_of_spin_moments_μB": {"Cr": 2.65}}, "list_of_orders": [{"order": "spins opposed in 2/3 of the Cr–Cr pairs at 2.91 Å and none of the bridged Cr–Cr pairs at 4.11 Å", "energy_meV_per_magnetic_atom": -150}, {"order": "the ground state's order (spins opposed in 2/3 of the Cr–Cr pairs at 2.91 Å and 1/3 of the bridged Cr–Cr pairs at 4.11 Å)", "energy_meV_per_magnetic_atom": -124}, {"order": "spins opposed in half of the Cr–Cr pairs at 2.91 Å and all of the bridged Cr–Cr pairs at 4.11 Å", "energy_meV_per_magnetic_atom": -120}, {"order": "parallel spins", "energy_meV_per_magnetic_atom": 0}]}, "ground_state": {"method": "r²SCAN", "program": "dft", "energy_above_hull_meV_per_atom": 103}, "notes_on_the_results": {"notes": ["By their coarse meshes of k-points, the list's energies can be several meV off.", "The crystal's relaxation began in space group Pm-3m with 5 atoms in the primitive cell, and didn't keep that symmetry.", "The magnetic order is undecided, since the lowest states are too close to rank with confidence. One of them has a net moment of 3.4 μB per formula unit, and the values are for another. Spins are opposed in all of the Cr1–Cr2 pairs at 2.78 Å and in all of the Cr2–Cr2 pairs at 2.95 Å. The pairs that N bridges at over 140° are Cr–N–Cr at 4.03 Å (180°), all opposed; and Cr–N–Cr at 4.14 Å (171°), all parallel.", "This is the lowest state found from 16 collinear starts. The list's distances and energies, per Cr, are from rougher runs with fewer k-points, on one structure from earlier in the search, far from the final one. With the two compared states relaxed and with the full k-points, this state lies 129 meV per Cr below parallel spins. The order that is lowest in the list ends 3.4 meV per Cr above this one. The list leaves out further states, from −109 up.", "By our own fit to the orders' energies, the Cr–Cr pairs at 2.91 Å favour opposed spins, yet this order has 1/3 of them parallel. So a non-collinear order, which this search leaves out, may be lower."]}}